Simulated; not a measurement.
{"material": "amorphous C₃₆Si₂₉H₂₆N₉ at 1.934 g/cm³", "nominal_atomic_percent": {"C": 36.0, "H": 26.0, "N": 9.0, "Si": 29.0}, "how_its_cells_were_made": "Learned potentials (NEPs) cooled 6 melts of about 122 atoms (starting temperature 3500 to 4000 K) at 8.1 to 130 K/ps, at the stated density. Of several coolings of each, the amorphous one of lowest energy was annealed by the learned potential PET-MAD. The amorphous ones were 6 from the NEP fitted to PBEsol. VASP, in r²SCAN+rVV10 without spin, then relaxed each glass's atoms at 0 K. Springs hindered gas molecules from forming while it was hot. The density is an input. So fast a quench leaves far more dangling bonds than a real film has, and the composition may really crystallise or unmix.", "cell": "Number 5 of 6. One cell's values scatter about the glass's.", "atoms_in_the_cell": {"C": 45, "H": 33, "N": 11, "Si": 36}, "structure": {"method": "A learned potential's quench, last relaxed in r²SCAN+rVV10 by our DFT code.", "cubic_cell_side_angstrom": 11.429, "positions_angstrom": {"C": [[2.6, 8.88, 3.79], [1.0, 4.7, 1.11], [8.63, 1.95, 8.93], [8.12, 3.26, 8.15], [1.82, 7.39, 1.59], [5.86, 4.46, 6.62], [4.95, 4.95, 9.5], [9.42, 3.41, 2.14], [3.66, 7.74, 6.97], [6.52, 4.26, 3.59], [9.91, 5.76, 7.7], [2.75, 10.56, 11.31], [7.27, 6.85, 4.91], [10.95, 10.68, 10.43], [11.29, 7.81, 10.62], [1.31, 5.29, 11.16], [3.09, 4.3, 3.29], [8.25, 0.5, 3.13], [10.9, 0.77, 1.74], [5.92, 7.55, 4.8], [7.3, 6.4, 8.48], [10.7, 5.93, 3.53], [2.82, 7.51, 9.9], [10.81, 0.25, 6.97], [11.0, 3.1, 7.86], [7.48, 4.06, 10.99], [8.42, 7.52, 5.64], [2.49, 0.7, 8.03], [8.67, 3.89, 5.23], [7.35, 6.74, 3.34], [7.6, 5.28, 2.88], [2.01, 1.98, 0.85], [10.49, 3.07, 10.96], [5.95, 7.44, 3.27], [3.48, 0.42, 3.29], [1.26, 9.63, 8.41], [4.82, 10.58, 5.83], [2.33, 5.61, 3.69], [9.86, 5.4, 9.24], [4.4, 4.22, 0.93], [11.19, 0.56, 10.09], [1.78, 10.55, 1.07], [4.88, 6.66, 2.52], [9.54, 8.95, 8.0], [0.35, 0.71, 3.05]], "H": [[7.33, 10.0, 6.94], [8.31, 10.84, 3.01], [1.92, 8.5, 4.58], [6.05, 8.42, 2.78], [9.37, 7.23, 5.19], [10.04, 9.49, 4.25], [3.2, 9.56, 11.17], [10.48, 8.59, 2.19], [2.98, 3.55, 4.09], [2.39, 1.78, 8.0], [0.49, 3.11, 7.27], [7.01, 7.04, 9.33], [8.17, 0.38, 0.17], [5.02, 6.85, 1.45], [6.15, 8.59, 7.23], [10.94, 5.98, 7.38], [2.07, 5.62, 4.75], [11.06, 6.09, 4.56], [8.65, 7.47, 10.68], [4.34, 0.1, 2.69], [8.74, 9.39, 8.63], [5.58, 2.19, 8.33], [8.14, 7.38, 2.93], [10.13, 6.83, 3.28], [3.62, 11.21, 0.06], [4.04, 5.23, 0.62], [10.99, 8.39, 0.08], [3.76, 1.34, 3.82], [2.75, 1.68, 0.1], [8.3, 8.59, 5.45], [7.92, 1.12, 8.79], [2.95, 7.42, 6.2], [4.87, 4.31, 6.18]], "N": [[3.85, 10.05, 8.72], [6.49, 1.9, 5.93], [7.8, 10.74, 6.42], [8.31, 1.33, 0.49], [1.64, 10.96, 5.46], [11.17, 9.31, 2.07], [9.7, 5.62, 0.68], [7.42, 0.94, 4.01], [1.17, 4.76, 9.99], [4.2, 6.56, 7.66], [10.27, 10.17, 4.97]], "Si": [[3.64, 6.13, 9.24], [1.48, 9.07, 2.19], [4.05, 11.19, 7.49], [4.87, 4.75, 2.73], [6.47, 2.89, 7.35], [5.17, 8.6, 6.1], [2.39, 10.84, 9.44], [7.31, 2.7, 4.58], [1.97, 0.64, 2.21], [8.75, 7.22, 7.47], [11.07, 9.16, 9.25], [0.09, 11.37, 4.68], [9.88, 6.61, 10.66], [9.48, 3.95, 7.0], [8.69, 2.5, 10.72], [9.31, 4.58, 3.59], [1.13, 11.06, 7.14], [8.07, 4.82, 9.3], [1.59, 7.16, 11.15], [0.92, 5.95, 2.49], [11.11, 4.02, 9.49], [11.31, 10.58, 0.9], [5.59, 4.21, 10.93], [9.59, 10.35, 6.57], [8.27, 4.71, 1.19], [2.58, 3.64, 1.51], [9.28, 1.56, 1.92], [10.47, 1.38, 8.39], [10.66, 4.17, 0.96], [0.2, 1.7, 0.15], [3.14, 7.19, 2.97], [2.84, 8.6, 8.45], [6.56, 0.19, 5.59], [6.99, 5.04, 5.29], [3.13, 10.55, 4.59], [5.67, 5.7, 7.94]]}}, "density": {"method": "It's an input.", "g_per_cm3": 1.93}, "pressure": {"method": "The static pressure at that density, in r²SCAN+rVV10 by our DFT code.", "known_error": "It was within 1.5 GPa of VASP's in 19 films. It depends on the quench, and isn't a prediction of a deposited film's stress.", "gpa": -3.3}, "thermal_conductivity": {"method": "Calculated by the harmonic theory of Allen and Feldman, in r²SCAN+rVV10 without spin, by our plane-wave PAW DFT code. That relaxed the cell's atoms again at its volume, to 0.003 eV/Å, and found its force constants by perturbation theory, at 500 eV and the k-point (¼, ¼, ¼). They were interpolated to 4×4×4 wavevectors. The long-ranged forces of the Born charges are left out in this cell, where the filled and empty levels at that k-point, which may be a defect's, lie within 0.5 eV, and the levels there are smeared by 0.05 eV. A mode's diffusivity sums its couplings to the others by the heat flux, and we gave that sum's delta function a Gaussian's standard deviation of 1.8 meV, which is four spacings of the lower half of the modes. The modes have Bose–Einstein statistics, and the structure is frozen at every temperature. Anharmonicity, the long free paths of sound waves, any electrons' heat and a film's interfaces are left out.", "known_error": "It failed its check, and can read far too low. For 17 films of silicon nitride, silicon and carbon at room temperature, it gave a median 0.7 of the measured value, and 0.4 to 1.0 for eight in ten. It told them apart no better than one constant does. Hydrogenated silicon came out at a third of the measured value, and a bulk diamond-like carbon at under a tenth. Three carbon films read 0.8 to 1.5 at room temperature, and 0.4 to 0.9 at 100 K.", "cautions": ["Some of these results are doubtful; see the notes after them."], "at_300_k_w_per_m_k": 0.705, "along_x_y_and_z_at_300_k_w_per_m_k": [0.623, 0.651, 0.842], "by_temperature_w_per_m_k": {"100 K": 0.311, "150 K": 0.461, "200 K": 0.57, "250 K": 0.649, "300 K": 0.705, "400 K": 0.778, "500 K": 0.819, "600 K": 0.844}, "notes_on_the_results": {"cautions": ["In this cell, halving or doubling the Gaussian changes the value at 100 K by 17%."]}}, "run_times": ["r²SCAN+rVV10 relaxation, perturbation theory and Allen–Feldman sums in our DFT code (125 atoms): 1,011 s on 16 vCPUs (AMD EPYC)."]}